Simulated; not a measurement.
{"formula": "Sc2Ir3ZnSi4", "space_group": "P-4m2", "property": "relaxed structure and formation energy", "method": {"name": "r²SCAN", "program": "dft", "known_error": "On alloys and other crystals with few anions or none in our tests, it missed measured formation enthalpies by 0.05 eV per atom and volumes by 1.5% on average. Its competing phases and elements may have used any of our builds. Put on one zero, their energies agreed within 0.13 meV per atom in nine of ten, but about one magnetic run in fifty ended in another state."}, "notes": ["A learned potential took the relaxation's first steps, and DFT finished it. No distortion of lower symmetry was looked for, except any that an order of spins or orbitals brings, so the crystal may be unstable against one.", "The values with spin–orbit coupling rest on a further run, with no atom moved. All the others leave it out.", "The hull is built from a list of measured and predicted phases of these elements, in the same method. Most of those were relaxed by a learned potential and then loosely by DFT, which in a few left the potential's cell as it was.", "In our tests the cohesive energies of 22 transition metals missed by 0.4 eV per atom on average, and a compound carries its elements' errors in proportion.", "The states at the Fermi level are averaged over about 0.1 eV.", "A label such as Ir1 counts that element's sites, in the structure's order.", "The formation energy is relative to hcp Sc (ferromagnetic in r²SCAN, unlike the real metal; the moments lower that metal by about 40 meV per Sc atom), fcc Ir, hcp Zn and diamond Si.", "Our list of phases has no other structure of this formula, so none was compared."], "structure": {"cell": {"a": 3.921, "c": 10.277}, "sites": [["Sc", "2g", 0, 0.5, 0.2475], ["Ir", "1a", 0, 0, 0], ["Ir", "2g", 0, 0.5, 0.6324], ["Zn", "1b", 0.5, 0.5, 0], ["Si", "1c", 0.5, 0.5, 0.5], ["Si", "1d", 0, 0, 0.5], ["Si", "2g", 0, 0.5, 0.858]], "relaxed_in": "r²SCAN", "before_relaxation": {"source": "a calculated one from the Alexandria database", "space_group": "P-4m2", "cell": {"a": 3.963, "c": 10.279}, "sites": [["Sc", "2g", 0, 0.5, 0.251], ["Ir", "1a", 0, 0, 0], ["Ir", "2g", 0, 0.5, 0.6316], ["Zn", "1b", 0.5, 0.5, 0], ["Si", "1c", 0.5, 0.5, 0.5], ["Si", "1d", 0, 0, 0.5], ["Si", "2g", 0, 0.5, 0.8581]]}}, "values": {"formation_energy_eV_per_atom": -0.845, "energy_above_hull_meV_per_atom": 88, "cohesive_energy_eV_per_atom": 5.8, "band_gap_eV": 0.0, "states_at_fermi_level_per_eV_per_atom": 0.5, "unenhanced_sommerfeld_coefficient_mJ_per_K2_per_mol_of_atoms": 1.18, "density_g_per_cm3": 8.87, "volume_Å3_per_atom": 15.8, "magnetic_order": "none", "formation_energy_with_spin_orbit_eV_per_atom": -0.84, "band_gap_with_spin_orbit_eV": 0.0, "states_at_fermi_level_with_spin_orbit_per_eV_per_atom": 0.49, "dimensions_of_bonding": 3, "is_polar": false, "nearest_neighbours_Å": {"Ir–Si": 2.32, "Zn–Si": 2.44, "Sc–Si": 2.98}, "neighbours": {"Sc": "8 Si (4 at 2.98 and 4 at 3.25 Å), 6 Ir (4 at 3.03 and 2 at 3.21 Å) and 2 Zn at 3.21 Å", "Ir1": "4 Si at 2.44 Å, 4 Zn at 2.77 Å and 4 Sc at 3.21 Å [distorted cuboctahedron]", "Ir2": "5 Si (1 at 2.32 and 4 at 2.39 Å) and 4 Sc at 3.03 Å", "Zn": "4 Si at 2.44 Å, 4 Ir at 2.77 Å and 4 Sc at 3.21 Å [distorted cuboctahedron]", "Si1 and Si2": "4 Ir at 2.39 Å, 4 Si at 2.77 Å and 4 Sc at 3.25 Å [distorted cuboctahedron]", "Si3": "3 Ir (1 at 2.32 and 2 at 2.44 Å), 2 Zn at 2.44 Å and 4 Sc at 2.98 Å"}, "shortest_distances_of_other_pairs_Å": {"Ir–Ir": 3.89, "Sc–Sc": 3.92, "Zn–Zn": 3.92}, "lowest_mixture_of_other_formulas": [{"formula": "ScIrSi", "space_group": "Pnma", "share_of_atoms": 0.525, "formation_energy_eV_per_atom": -1.234, "structure_is_from": "the Materials Project"}, {"formula": "ScIr3Si7", "space_group": "R-3c", "share_of_atoms": 0.275, "formation_energy_eV_per_atom": -0.715, "structure_is_from": "the Materials Project"}, {"formula": "IrZn2Si", "space_group": "P6_3/mmc", "share_of_atoms": 0.2, "formation_energy_eV_per_atom": -0.443, "structure_is_from": "OQMD"}], "energy_above_that_mixture_meV_per_atom": 88}, "notes_on_the_results": {"notes": ["No lower state came from starting with parallel or opposed spins."]}, "run_times": {"relaxation_and_ground_state": ["The learned potential PET-MAD, first guess at the structure, which DFT may not use (10 atoms): 10 s on 4 vCPUs (Intel Xeon).", "r²SCAN single point, 10 runs: from 7 s (10 atoms, 200 k-points, light settings) to 59 s (20 atoms, 98 k-points, spin-polarised, light settings) on 4 vCPUs (Intel Xeon), summing to 3.9 min.", "r²SCAN single point (20 atoms, 128 k-points, spin-polarised, light settings): 23 s on 16 vCPUs (Intel Xeon).", "r²SCAN relaxation (10 atoms, 256 k-points, 6 steps): 32 s on 4 vCPUs (Intel Xeon).", "r²SCAN single point with band energies (10 atoms, 294 k-points, bands at 149 k-points): 20 s on 16 vCPUs (Intel Xeon).", "r²SCAN single point with density of states (10 atoms, 128 k-points, 1,024-point k-mesh for the density of states): 28 s on 4 vCPUs (Intel Xeon).", "r²SCAN+SOC single point with density of states (10 atoms, 128 k-points, 1,024-point k-mesh for the density of states): 30 s on 16 vCPUs (Intel Xeon).", "Together these used 40 vCPU-minutes."]}}